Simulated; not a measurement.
{"formula": "YbTa2B6", "space_group": "P6/mmm", "property": "relaxed structure and formation energy", "method": {"name": "r²SCAN", "program": "dft", "known_error": "On alloys and other crystals with few anions or none in our tests, it missed measured formation enthalpies by 0.05 eV per atom and volumes by 1.5% on average. Its competing phases and elements may have used any of our builds. Put on one zero, their energies agreed within 0.13 meV per atom in nine of ten, but about one magnetic run in fifty ended in another state."}, "notes": ["A learned potential took the relaxation's first steps, and DFT finished it. No distortion of lower symmetry was looked for, except any that an order of spins or orbitals brings, so the crystal may be unstable against one.", "The hull is built from a list of measured and predicted phases of these elements, in the same method. Most of those were relaxed by a learned potential and then loosely by DFT, which in a few left the potential's cell as it was.", "In our tests the cohesive energies of 22 transition metals missed by 0.4 eV per atom on average, and a compound carries its elements' errors in proportion.", "The states at the Fermi level are averaged over about 0.1 eV.", "A label such as B1 counts that element's sites, in the structure's order.", "The formation energy is relative to fcc Yb, bcc Ta and α-rhombohedral B.", "Our list of phases has no other structure of this formula, so none was compared.", "r²SCAN binds trivalent Yb too weakly, by about 0.6 eV for each Yb atom beyond its usual error, and divalent YbCl₂ by 0.4, in our tests against measurement. It also puts Yb's filled 4f levels too high, which narrows the gap of a compound of divalent Yb or closes it."], "values": {"formation_energy_eV_per_atom": -0.759, "energy_above_hull_meV_per_atom": 0, "cohesive_energy_eV_per_atom": 6.88, "band_gap_eV": 0.0, "states_at_fermi_level_per_eV_per_atom": 0.28, "unenhanced_sommerfeld_coefficient_mJ_per_K2_per_mol_of_atoms": 0.66, "density_g_per_cm3": 11.38, "volume_Å3_per_atom": 9.72, "magnetic_order": "none", "formation_energy_with_spin_orbit_eV_per_atom": -0.768, "band_gap_with_spin_orbit_eV": 0.0, "states_at_fermi_level_with_spin_orbit_per_eV_per_atom": null, "dimensions_of_bonding": 3, "is_polar": false, "nearest_neighbours_Å": {"B–B": 1.79, "Ta–B": 2.42, "Yb–B": 2.63}, "neighbours": {"Yb": "12 B at 2.63 Å, 6 Yb at 3.11 Å and 2 Ta at 3.61 Å", "Ta": "12 B (6 at 2.42 and 6 at 2.46 Å), 7 Ta (6 at 3.11 and 1 at 3.24 Å) and 1 Yb at 3.61 Å", "B1": "3 B at 1.79 Å and 6 Ta at 2.42 Å", "B2": "3 B at 1.79 Å, 3 Ta at 2.46 Å and 3 Yb at 2.63 Å"}, "lowest_mixture_of_other_formulas": [{"formula": "YbTaB4", "space_group": "P6/mmm", "share_of_atoms": 0.667, "formation_energy_eV_per_atom": -0.76, "structure_is_from": "OQMD"}, {"formula": "Ta5B12", "space_group": "R-3m", "share_of_atoms": 0.236, "formation_energy_eV_per_atom": -0.711, "structure_is_from": "our own calculations"}, {"formula": "Ta3B4", "space_group": "Immm", "share_of_atoms": 0.097, "formation_energy_eV_per_atom": -0.827, "structure_is_from": "the Materials Project"}], "energy_above_that_mixture_meV_per_atom": -4}, "structure": {"cell": {"a": 3.109, "c": 10.451}, "sites": [["Yb", "1a", 0, 0, 0], ["Ta", "2e", 0, 0, 0.3451], ["B", "2d", "1/3", "2/3", 0.5], ["B", "4h", "1/3", "2/3", 0.1836]], "relaxed_in": "r²SCAN", "before_relaxation": {"source": "a guess, made by putting other elements into another crystal's structure, and relaxing or resizing it with learned potentials", "space_group": "P6/mmm", "cell": {"a": 3.125, "c": 10.354}, "sites": [["Yb", "1a", 0, 0, 0], ["Ta", "2e", 0, 0, 0.3458], ["B", "2d", "1/3", "2/3", 0.5], ["B", "4h", "1/3", "2/3", 0.1838]]}}, "notes_on_the_results": {"notes": ["The values with spin–orbit coupling rest on a further run, with no atom moved. All the others leave it out. The states vary steeply with energy near the Fermi level, so their average can be far from the density at that level itself.", "The relaxed crystal is itself among the listed phases, one built by analogy.", "No lower state came from starting with parallel or opposed spins.", "It has no gap, as the valence and conduction bands overlap, by at least 0.48 eV.", "With spin–orbit coupling it has no gap, as the valence and conduction bands overlap by at least 0.18 eV. Without it there is none, as they overlap by at least 0.48 eV. The two overlaps come from different k-points, so a change in them needn't all be the coupling's."]}, "run_times": {"relaxation_and_ground_state": ["The learned potential PET-MAD, first guess at the structure, which DFT may not use (9 atoms): 14 s on 4 vCPUs (AMD EPYC).", "r²SCAN single point, 7 runs: from 7 s (9 atoms, 576 k-points, light settings) to 20 s (18 atoms, 242 k-points, spin-polarised, light settings) on 4 vCPUs (Intel Xeon), summing to 74 s.", "r²SCAN single point, 2 runs (18 atoms, 288 k-points, spin-polarised, light settings): 14 to 26 s each on 16 vCPUs (Intel Xeon).", "r²SCAN relaxation (9 atoms, 576 k-points, 7 steps): 18 s on 4 vCPUs (Intel Xeon).", "r²SCAN single point (9 atoms, 484 k-points, spin-polarised, light settings): 28 s on 4 vCPUs (Intel Xeon).", "r²SCAN single point with band energies, 3 runs (9 atoms, 676 k-points): from 9 s (bands at 10 k-points) to 16 s (bands at 212 k-points) on 4 vCPUs (Intel Xeon), summing to 35 s.", "r²SCAN single point with band energies (9 atoms, 676 k-points, bands at 661 k-points): 12 s on 16 vCPUs (Intel Xeon).", "r²SCAN single point with density of states (9 atoms, 300 k-points, 2,400-point k-mesh for the density of states): 12 s on 4 vCPUs (Intel Xeon).", "r²SCAN+SOC single point with density of states (9 atoms, 300 k-points, 2,400-point k-mesh for the density of states): 18 s on 16 vCPUs (Intel Xeon).", "r²SCAN+SOC single point with band energies (9 atoms, 300 k-points, bands at 11 k-points): 13 s on 4 vCPUs (Intel Xeon).", "Together these used 32 vCPU-minutes."]}}